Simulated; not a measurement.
{"formula": "Ti2Si", "space_group": "P6_3/mmc", "property": "relaxed structure and formation energy", "method": {"name": "r²SCAN", "program": "dft", "known_error": "On alloys and other crystals with few anions or none in our tests, it missed measured formation enthalpies by 0.05 eV per atom and volumes by 1.5% on average. Its competing phases and elements may have used any of our builds. Put on one zero, their energies agreed within 0.13 meV per atom in nine of ten, but about one magnetic run in fifty ended in another state."}, "notes": ["A learned potential took the relaxation's first steps, and DFT finished it. No distortion of lower symmetry was looked for, except any that an order of spins or orbitals brings, so the crystal may be unstable against one.", "The hull is built from a list of measured and predicted phases of these elements, in the same method. Most of those were relaxed by a learned potential and then loosely by DFT, which in a few left the potential's cell as it was.", "In our tests the cohesive energies of 22 transition metals missed by 0.4 eV per atom on average, and a compound carries its elements' errors in proportion.", "A label such as Ti1 counts that element's sites, in the structure's order.", "The formation energy is relative to ω-Ti (lower in r²SCAN than its usual form) and diamond Si."], "caution": "Some of these results are doubtful; see the notes after them.", "structure": {"cell": {"a": 4.424, "c": 5.297}, "sites": [["Ti", "2a", 0, 0, 0], ["Ti", "2c", "1/3", "2/3", 0.25], ["Si", "2d", "1/3", "2/3", 0.75]], "relaxed_in": "r²SCAN", "before_relaxation": {"source": "a calculated one from the Alexandria database", "space_group": "P6_3/mmc", "cell": {"a": 4.43, "c": 5.322}, "sites": [["Ti", "2a", 0, 0, 0], ["Ti", "2c", "1/3", "2/3", 0.25], ["Si", "2d", "1/3", "2/3", 0.75]]}}, "values": {"formation_energy_eV_per_atom": -0.657, "energy_above_hull_meV_per_atom": 57, "cohesive_energy_eV_per_atom": 5.34, "band_gap_eV": 0.0, "states_at_fermi_level_per_eV_per_atom": 0.11, "unenhanced_sommerfeld_coefficient_mJ_per_K2_per_mol_of_atoms": 0.26, "density_g_per_cm3": 4.58, "volume_Å3_per_atom": 14.96, "magnetic_order": "antiferromagnetic", "kind_of_order_is_decided_in_this_method": false, "net_moment_μB_per_formula_unit": 0.0, "dimensions_of_bonding": 3, "is_polar": false, "nearest_neighbours_Å": {"Ti–Si": 2.55, "Ti–Ti": 2.65}, "neighbours": {"Ti1": "8 Ti (2 at 2.65 and 6 at 2.88 Å) and 6 Si at 2.88 Å", "Ti2": "5 Si (3 at 2.55 and 2 at 2.65 Å) and 6 Ti at 2.88 Å", "Si": "11 Ti (3 at 2.55, 2 at 2.65 and 6 at 2.88 Å)"}, "shortest_distances_of_other_pairs_Å": {"Si–Si": 3.68}, "lowest_mixture_of_other_formulas": [{"formula": "Ti5Si3", "space_group": "P6_3/mcm", "share_of_atoms": 0.889, "formation_energy_eV_per_atom": -0.802, "structure_is_from": "the Materials Project"}, {"formula": "Ti", "share_of_atoms": 0.111}], "energy_above_that_mixture_meV_per_atom": 56}, "notes_on_the_results": {"notes": ["The states at the Fermi level are averaged over about 0.1 eV. Its bands overlap so little that this average may be what gives it most of them, so they and the Sommerfeld coefficient are only rough.", "The crystal lies 57 meV per atom above another structure of this formula, one built by analogy with a form of Hf₂Si, in space group I4/mcm. That structure has a formation energy of −0.714 eV per atom and 15.4 Å³ per atom, and is listed with 6 atoms in its primitive cell. On its own mesh of k-points, that structure's gap is zero in r²SCAN.", "The relaxed crystal is itself among the listed phases, one built by analogy with a form of Ti₂Sn.", "The magnetic order is undecided, since the lowest states are too close to rank with confidence. Only some starts reach its moments, and DFT often gives such a metal moments that the real one lacks, so this one's may not be real.", "It has no gap, as the valence and conduction bands overlap, by at least 0.07 eV."]}, "run_times": {"relaxation_and_ground_state": ["The learned potential PET-MAD, first guess at the structure, which DFT may not use (6 atoms): 10 s on 4 vCPUs (Intel Xeon).", "r²SCAN single point, 12 runs: from 4 s (6 atoms, 448 k-points, light settings) to 22 s (12 atoms, 224 k-points, spin-polarised, light settings) on 4 vCPUs (AMD EPYC), summing to 2.1 min.", "r²SCAN single point, 2 runs (12 atoms, spin-polarised): 13 s (256 k-points, light settings) and 14 s (605 k-points) on 16 vCPUs (AMD EPYC).", "r²SCAN relaxation (6 atoms, 294 k-points, 6 steps): 9 s on 4 vCPUs (AMD EPYC).", "r²SCAN relaxation (6 atoms, 1,210 k-points, 4 steps): 5 s on 16 vCPUs (AMD EPYC).", "r²SCAN single point with band energies, 4 runs (12 atoms, 605 k-points, spin-polarised): from 12 s (bands at 10 k-points) to 37 s (bands at 359 k-points) on 16 vCPUs (AMD EPYC), summing to 93 s.", "Together these used 43 vCPU-minutes."]}}